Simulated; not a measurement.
{"formula": "HfNi5", "space_group": "P6/mmm", "property": "magnetic ground state among collinear orders", "method": {"name": "r²SCAN", "program": "dft", "known_error": "On metals of V to Ni other than oxides and halides in our tests, it told rightly whether a magnet has a net moment or is an antiferromagnet in 82 of 96, made strong magnets' net moments 14% too large on average, and gave moments to 13 of 22 that have no magnetic order. Its competing phases and elements may have used any of our builds. Put on one zero, their energies agreed within 0.13 meV per atom in nine of ten, but about one magnetic run in fifty ended in another state."}, "notes": ["The moments are spins alone, and a site's is that within a sphere whose radius is about 0.4 of its atom's shortest bond.", "A label such as Ni1 counts that element's sites, in the structure's order.", "The values with spin–orbit coupling rest on a further run, with no atom moved and the spins started along c. All the others leave it out.", "Moments that are too large can reverse the polarisation's sign, as they do in iron.", "In our tests r²SCAN made most magnetic metals' net moments too large, a few by over half. A weak moment can be several times too large, and even a large one may not be real."], "caution": "Some of these results are doubtful; see the notes after them.", "structure": {"cell": {"a": 4.68, "c": 3.907}, "sites": [["Hf", "1a", 0, 0, 0], ["Ni", "2c", "1/3", "2/3", 0], ["Ni", "3g", 0.5, 0, 0.5]], "relaxed_in": "r²SCAN", "starting_structure": "a guess, made by putting other elements into a known structure and scaling its cell"}, "values": {"magnetic_order": "ferromagnetic", "kind_of_order_is_decided_in_this_method": true, "net_moment_μB_per_formula_unit": 1.58, "magnetisation_T": 0.25, "site_moments_μB": {"Hf": -0.06, "Ni1": 0.28, "Ni2": 0.44}, "spin_polarisation_at_fermi_level_percent": -52, "with_spin_orbit": {"sizes_of_spin_moments_μB": {"Ni": {"from": 0.29, "to": 0.46}}, "net_spin_moment_μB_per_formula_unit": 1.66}, "without_it_on_the_same_k_points": {"sizes_of_spin_moments_μB": {"Ni": {"from": 0.29, "to": 0.47}}, "net_spin_moment_μB_per_formula_unit": 1.68}, "list_of_orders": [{"order": "parallel spins", "energy_meV_per_magnetic_atom": 0}, {"order": "spins opposed in all of the Ni2–Ni2 pairs at 4.05 Å (0.2 μB on only 3/5 of the Ni)", "energy_meV_per_magnetic_atom": 16.9}, {"order": "no moments", "energy_meV_per_magnetic_atom": 18.7}]}, "ground_state": {"method": "r²SCAN", "program": "dft", "energy_above_hull_meV_per_atom": 68}, "notes_on_the_results": {"notes": ["By their coarse meshes of k-points, the list's energies can be several meV off.", "The polarisation is averaged over about 0.1 eV, and is negative since it favours the minority spin.", "Another structure of this formula, one from the Materials Project in space group F-43m, lies 49 meV per atom below the crystal.", "DFT often gives a metal weak moments that the real one lacks, so this one's may not be real.", "This is the lowest state found from 11 collinear starts. The list's distances and energies, per Ni, are from rougher runs with fewer k-points, on the structure relaxed from parallel spins. With the two compared states relaxed and with the full k-points, the best other state (spins opposed in 1/3 of the Ni1–Ni1 pairs at 2.70 Å and all of Ni2–Ni2 at 4.05 Å) lies 15.9 meV per Ni higher."]}}